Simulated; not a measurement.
{"formula": "K2TlI3", "space_group": "Immm", "property": "band gap", "method": {"name": "HSE06, without phonons or spin–orbit coupling, but for the values that name the coupling", "program": "dft", "known_error": "In our tests on ten halides of Tl or Pb, HSE06 without spin–orbit coupling missed the measured gap by 0.3 eV on average, either way."}, "notes": ["HSE06's band edges were sought on its k-mesh, at points where the ground state's bands lie at or near their edges, and where its own levels pointed to a narrower gap. So a place that symmetry doesn't fix is usually taken from those bands, and is only rough.", "The change that spin–orbit coupling makes to the gap is from HSE06 made self-consistent with it.", "In our tests on five halides of Tl or Pb, HSE06's gap with the coupling was 0.4 to 1.0 eV narrower than the measured one.", "Coordinates of k are in the reciprocal axes of the conventional cell."], "structure": {"cell": {"a": 4.936, "b": 6.984, "c": 14.871}, "sites": [["K", "4i", 0, 0, 0.3341], ["Tl", "2a", 0, 0, 0], ["I", "2d", 0.5, 0, 0.5], ["I", "4j", 0.5, 0, 0.1674]], "relaxed_in": "r²SCAN+rVV10", "starting_structure": "a calculated one from the Alexandria database"}, "values": {"band_gap_eV": 4.01, "gap_type": "indirect, but nearly direct", "valence_top_at": "near k = (0.17, 0.5, 0.5)", "conduction_bottom_at": "zone-boundary point k = (0, 0.5, 0.5)", "least_direct_gap_eV": 4.04, "least_direct_gap_at": "zone-boundary point k = (0, 0.5, 0.5)", "band_gap_with_spin_orbit_eV": 3.5, "least_direct_gap_with_spin_orbit_eV": 3.51}, "ground_state": {"method": "r²SCAN+rVV10", "program": "dft", "energy_above_hull_meV_per_atom": 8, "band_gap_eV": 3.64, "band_gap_with_spin_orbit_eV": 3.12, "magnetic_order": "none"}, "notes_on_the_results": {"notes": ["At their nearest, the two edges' k-points lie 0.21 Å⁻¹ apart."]}, "run_times": {"this_property": ["HSE06 single point with band energies, 2 runs (6 atoms, bands at 3 k-points): 19 s (16 k-points) and 34 s (32 k-points) on 16 vCPUs (Intel Xeon).", "HSE06+SOC single point with band energies (6 atoms, 16 k-points, bands at 3 k-points): 37 s on 16 vCPUs (AMD EPYC).", "Together these used 24 vCPU-minutes."]}}